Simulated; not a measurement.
{"material": "amorphous Zr₀.₇Si₀.₃O₂ on 4H-SiC", "family": "amorphous insulators on GaN and silicon carbide", "design": {"channel": "4H-SiC", "host": "Zr", "guest": "Si", "share": 0.3, "nitrogen": 0}, "what": "one periodic stack of amorphous Zr₀.₇Si₀.₃O₂ and 4H-SiC(0001), with two interfaces", "formula": "Zr23C120H24O78Si130", "method": "Quenched from the melt with the learned potential PET-MAD, and partly relaxed in r²SCAN with the channel's inner planes held. The barriers use this stack's line-up, HSE06 edges for the channel, and dielectric-dependent PBE0 edges for the vibrating glass. The channel is two mirrored halves, whose backs are capped with hydrogen and face each other across a gap.", "check_against_measurements": {"summary": "Barriers for holes were compared with 18 photoemission values from three groups, mostly of simple oxides on GaN. A change of insulator within one group's values was 0.63 eV off, against 1.03 eV for predicting no change, but among the metal oxides alone it was hardly better than predicting no change. Barriers for electrons failed the same check (1.6 eV off, no better than no change), and oxynitrides, the interface's own dipole and the other properties are unchecked.", "properties": {"barrier for holes": {"bar": "missed, with an error in a change of 0.63 eV, where 0.5 was allowed and predicting no change gives 1.03", "least_change_taken_as_resolved": "0.65 eV"}}, "failed": {"barrier for electrons": "an error in a change of 1.63 eV, against a bar of 0.50 and 1.60 for predicting no change"}}, "known_limit": "Against 12 measured cases on GaN and SiC, ten of this method's conduction edges were within about 0.8 eV, as often high as low. MgO's was about 3 eV too low, and that of an oxide of Al and Ti 1.5 eV too high. So a change in the barrier for electrons between insulators was no better than predicting none.", "caveats": ["By our own rule, a cell is partly crystallised if its cations' strongest Bragg peak is over half a perfect crystal's. Glassy ones have 0.15 to 0.4 of it, and some lie between.", "The hybrid's gaps of these glasses can miss those of real films by about 2 eV either way. Silica's is 9.9 eV against a measured 8.9 (Afanas'ev and Stesmans, 2000), and MgO's barriers on GaN are 2.3 eV for holes and 0.1 for electrons, against a measured 1.2 and 2.8 (Supardan and colleagues, 2019)."], "quench_ps": 13.8, "partly_crystallised": false, "strongest_bragg_peak_of_the_cations": 0.319, "barriers_ev": {"electrons": 1.15, "holes": 1.938}, "r2scan_gap_at_one_k_point_ev": 2.821, "largest_force_left_ev_angstrom": 0.109, "structure_from_learned_potential": {"lattice_angstrom": [[9.228, 5.328, 0.0], [-9.228, 5.328, 0.0], [0.0, 0.0, 45.014]], "sites_fractional": [["Si", 0.0028, 0.5023, 0.6076], ["Si", 0.1688, 0.838, 0.6086], ["Si", 0.002, 0.0064, 0.6089], ["Si", 0.1668, 0.3405, 0.6079], ["Si", 0.336, 0.6709, 0.6091], ["Si", 0.3315, 0.1663, 0.6078], ["Si", 0.4991, 0.4941, 0.6099], ["Si", 0.666, 0.8367, 0.6087], ["Si", 0.4986, 0.0046, 0.6089], ["Si", 0.6699, 0.3398, 0.6079], ["Si", 0.8359, 0.6748, 0.6108], ["Si", 0.8418, 0.1752, 0.6087], ["C", 0.1691, 0.6707, 0.5949], ["C", 0.3334, 0.0022, 0.594], ["C", 0.1677, 0.1724, 0.5948], ["C", 0.3382, 0.5041, 0.5956], ["C", 0.5, 0.8379, 0.5948], ["C", 0.4999, 0.3329, 0.5944], ["C", 0.6649, 0.6659, 0.5965], ["C", 0.8342, 0.0032, 0.5951], ["C", 0.6694, 0.1706, 0.596], ["C", 0.8369, 0.5073, 0.5953], ["C", 0.0017, 0.8383, 0.5955], ["C", 0.0029, 0.3387, 0.5928], ["Si", 0.1673, 0.6675, 0.5529], ["Si", 0.3332, 0.0, 0.5525], ["Si", 0.1665, 0.1675, 0.5528], ["Si", 0.3347, 0.5009, 0.5531], ["Si", 0.4997, 0.8341, 0.553], ["Si", 0.4998, 0.3334, 0.5526], ["Si", 0.666, 0.6659, 0.5536], ["Si", 0.8335, 0.0006, 0.5531], ["Si", 0.6671, 0.1671, 0.5533], ["Si", 0.8341, 0.5017, 0.5531], ["Si", 0.0, 0.834, 0.5532], ["Si", 0.0004, 0.334, 0.552], ["C", 0.1667, 0.5, 0.539], ["C", 0.3333, 0.8333, 0.539], ["C", 0.1667, 1.0, 0.539], ["C", 0.3333, 0.3333, 0.539], ["C", 0.5, 0.6667, 0.539], ["C", 0.5, 0.1667, 0.539], ["C", 0.6667, 0.5, 0.539], ["C", 0.8333, 0.8333, 0.539], ["C", 0.6667, 1.0, 0.539], ["C", 0.8333, 0.3333, 0.539], ["C", 0.0, 0.6667, 0.539], ["C", 0.0, 0.1667, 0.539], ["Si", 0.1667, 0.5, 0.4969], ["Si", 0.3333, 0.8333, 0.4969], ["Si", 0.1667, 1.0, 0.4969], ["Si", 0.3333, 0.3333, 0.4969], ["Si", 0.5, 0.6667, 0.4969], ["Si", 0.5, 0.1667, 0.4969], ["Si", 0.6667, 0.5, 0.4969], ["Si", 0.8333, 0.8333, 0.4969], ["Si", 0.6667, 1.0, 0.4969], ["Si", 0.8333, 0.3333, 0.4969], ["Si", 0.0, 0.6667, 0.4969], ["Si", 0.0, 0.1667, 0.4969], ["C", 0.1667, 0.6667, 0.4829], ["C", 0.3333, 0.0, 0.4829], ["C", 0.1667, 0.1667, 0.4829], ["C", 0.3333, 0.5, 0.4829], ["C", 0.5, 0.8333, 0.4829], ["C", 0.5, 0.3333, 0.4829], ["C", 0.6667, 0.6667, 0.4829], ["C", 0.8333, 0.0, 0.4829], ["C", 0.6667, 0.1667, 0.4829], ["C", 0.8333, 0.5, 0.4829], ["C", 0.0, 0.8333, 0.4829], ["C", 0.0, 0.3333, 0.4829], ["Si", 0.1667, 0.6667, 0.441], ["Si", 0.3333, 0.0, 0.441], ["Si", 0.1667, 0.1667, 0.441], ["Si", 0.3333, 0.5, 0.441], ["Si", 0.5, 0.8333, 0.441], ["Si", 0.5, 0.3333, 0.441], ["Si", 0.6667, 0.6667, 0.441], ["Si", 0.8333, 0.0, 0.441], ["Si", 0.6667, 0.1667, 0.441], ["Si", 0.8333, 0.5, 0.441], ["Si", 0.0, 0.8333, 0.441], ["Si", 0.0, 0.3333, 0.441], ["C", 1.0, 0.5, 0.4271], ["C", 0.1667, 0.8333, 0.4271], ["C", 0.0, 0.0, 0.4271], ["C", 0.1667, 0.3333, 0.4271], ["C", 0.3333, 0.6667, 0.4271], ["C", 0.3333, 0.1667, 0.4271], ["C", 0.5, 0.5, 0.4271], ["C", 0.6667, 0.8333, 0.4271], ["C", 0.5, 1.0, 0.4271], ["C", 0.6667, 0.3333, 0.4271], ["C", 0.8333, 0.6667, 0.4271], ["C", 0.8333, 0.1667, 0.4271], ["Si", 1.0, 0.5, 0.3851], ["Si", 0.1667, 0.8333, 0.3851], ["Si", 0.0, 0.0, 0.3851], ["Si", 0.1667, 0.3333, 0.3851], ["Si", 0.3333, 0.6667, 0.3851], ["Si", 0.3333, 0.1667, 0.3851], ["Si", 0.5, 0.5, 0.3851], ["Si", 0.6667, 0.8333, 0.3851], ["Si", 0.5, 1.0, 0.3851], ["Si", 0.6667, 0.3333, 0.3851], ["Si", 0.8333, 0.6667, 0.3851], ["Si", 0.8333, 0.1667, 0.3851], ["C", 0.1667, 0.6667, 0.371], ["C", 0.3333, 0.0, 0.371], ["C", 0.1667, 0.1667, 0.371], ["C", 0.3333, 0.5, 0.371], ["C", 0.5, 0.8333, 0.371], ["C", 0.5, 0.3333, 0.371], ["C", 0.6667, 0.6667, 0.371], ["C", 0.8333, 0.0, 0.371], ["C", 0.6667, 0.1667, 0.371], ["C", 0.8333, 0.5, 0.371], ["C", 0.0, 0.8333, 0.371], ["C", 0.0, 0.3333, 0.371], ["H", 0.1667, 0.6667, 0.3473], ["H", 0.3333, 0.0, 0.3473], ["H", 0.1667, 0.1667, 0.3473], ["H", 0.3333, 0.5, 0.3473], ["H", 0.5, 0.8333, 0.3473], ["H", 0.5, 0.3333, 0.3473], ["H", 0.6667, 0.6667, 0.3473], ["H", 0.8333, 0.0, 0.3473], ["H", 0.6667, 0.1667, 0.3473], ["H", 0.8333, 0.5, 0.3473], ["H", 0.0, 0.8333, 0.3473], ["H", 0.0, 0.3333, 0.3473], ["Si", 0.9921, 0.4969, 0.9988], ["Si", 0.1631, 0.8362, 0.9999], ["Si", 0.9968, 0.0083, 0.9999], ["Si", 0.1687, 0.3437, 0.9973], ["Si", 0.33, 0.6716, 0.0008], ["Si", 0.3337, 0.1709, 0.9987], ["Si", 0.4956, 0.5061, 0.9993], ["Si", 0.6674, 0.8375, 0.0012], ["Si", 0.5016, 0.0032, 0.9984], ["Si", 0.6617, 0.3361, 0.0007], ["Si", 0.8345, 0.675, 0.9993], ["Si", 0.8324, 0.1712, 0.0023], ["C", 0.1602, 0.6675, 0.0133], ["C", 0.333, 0.0021, 0.0126], ["C", 0.1665, 0.173, 0.0119], ["C", 0.3316, 0.5049, 0.0142], ["C", 0.5, 0.837, 0.0137], ["C", 0.4966, 0.3385, 0.0137], ["C", 0.6663, 0.6694, 0.0133], ["C", 0.8317, 0.0034, 0.0156], ["C", 0.6645, 0.1703, 0.0143], ["C", 0.8305, 0.5053, 0.0133], ["C", 0.9987, 0.8404, 0.0136], ["C", 0.0011, 0.3371, 0.0138], ["Si", 0.1651, 0.6664, 0.0556], ["Si", 0.3335, 0.0004, 0.0553], ["Si", 0.1667, 0.1682, 0.055], ["Si", 0.3327, 0.5003, 0.0558], ["Si", 0.5002, 0.8343, 0.0558], ["Si", 0.4991, 0.3343, 0.0557], ["Si", 0.6667, 0.6667, 0.0558], ["Si", 0.8332, 0.0004, 0.0567], ["Si", 0.6659, 0.1669, 0.056], ["Si", 0.8331, 0.5013, 0.0556], ["Si", 0.9997, 0.8345, 0.0558], ["Si", 0.001, 0.3344, 0.0557], ["C", 0.1667, 0.5, 0.0698], ["C", 0.3333, 0.8333, 0.0698], ["C", 0.1667, 1.0, 0.0698], ["C", 0.3333, 0.3333, 0.0698], ["C", 0.5, 0.6667, 0.0698], ["C", 0.5, 0.1667, 0.0698], ["C", 0.6667, 0.5, 0.0698], ["C", 0.8333, 0.8333, 0.0698], ["C", 0.6667, 1.0, 0.0698], ["C", 0.8333, 0.3333, 0.0698], ["C", 0.0, 0.6667, 0.0698], ["C", 0.0, 0.1667, 0.0698], ["Si", 0.1667, 0.5, 0.1119], ["Si", 0.3333, 0.8333, 0.1119], ["Si", 0.1667, 1.0, 0.1119], ["Si", 0.3333, 0.3333, 0.1119], ["Si", 0.5, 0.6667, 0.1119], ["Si", 0.5, 0.1667, 0.1119], ["Si", 0.6667, 0.5, 0.1119], ["Si", 0.8333, 0.8333, 0.1119], ["Si", 0.6667, 1.0, 0.1119], ["Si", 0.8333, 0.3333, 0.1119], ["Si", 0.0, 0.6667, 0.1119], ["Si", 0.0, 0.1667, 0.1119], ["C", 0.1667, 0.6667, 0.1259], ["C", 0.3333, 0.0, 0.1259], ["C", 0.1667, 0.1667, 0.1259], ["C", 0.3333, 0.5, 0.1259], ["C", 0.5, 0.8333, 0.1259], ["C", 0.5, 0.3333, 0.1259], ["C", 0.6667, 0.6667, 0.1259], ["C", 0.8333, 0.0, 0.1259], ["C", 0.6667, 0.1667, 0.1259], ["C", 0.8333, 0.5, 0.1259], ["C", 0.0, 0.8333, 0.1259], ["C", 0.0, 0.3333, 0.1259], ["Si", 0.1667, 0.6667, 0.1678], ["Si", 0.3333, 0.0, 0.1678], ["Si", 0.1667, 0.1667, 0.1678], ["Si", 0.3333, 0.5, 0.1678], ["Si", 0.5, 0.8333, 0.1678], ["Si", 0.5, 0.3333, 0.1678], ["Si", 0.6667, 0.6667, 0.1678], ["Si", 0.8333, 0.0, 0.1678], ["Si", 0.6667, 0.1667, 0.1678], ["Si", 0.8333, 0.5, 0.1678], ["Si", 0.0, 0.8333, 0.1678], ["Si", 0.0, 0.3333, 0.1678], ["C", 1.0, 0.5, 0.1817], ["C", 0.1667, 0.8333, 0.1817], ["C", 0.0, 0.0, 0.1817], ["C", 0.1667, 0.3333, 0.1817], ["C", 0.3333, 0.6667, 0.1817], ["C", 0.3333, 0.1667, 0.1817], ["C", 0.5, 0.5, 0.1817], ["C", 0.6667, 0.8333, 0.1817], ["C", 0.5, 1.0, 0.1817], ["C", 0.6667, 0.3333, 0.1817], ["C", 0.8333, 0.6667, 0.1817], ["C", 0.8333, 0.1667, 0.1817], ["Si", 1.0, 0.5, 0.2237], ["Si", 0.1667, 0.8333, 0.2237], ["Si", 0.0, 0.0, 0.2237], ["Si", 0.1667, 0.3333, 0.2237], ["Si", 0.3333, 0.6667, 0.2237], ["Si", 0.3333, 0.1667, 0.2237], ["Si", 0.5, 0.5, 0.2237], ["Si", 0.6667, 0.8333, 0.2237], ["Si", 0.5, 1.0, 0.2237], ["Si", 0.6667, 0.3333, 0.2237], ["Si", 0.8333, 0.6667, 0.2237], ["Si", 0.8333, 0.1667, 0.2237], ["C", 0.1667, 0.6667, 0.2377], ["C", 0.3333, 0.0, 0.2377], ["C", 0.1667, 0.1667, 0.2377], ["C", 0.3333, 0.5, 0.2377], ["C", 0.5, 0.8333, 0.2377], ["C", 0.5, 0.3333, 0.2377], ["C", 0.6667, 0.6667, 0.2377], ["C", 0.8333, 0.0, 0.2377], ["C", 0.6667, 0.1667, 0.2377], ["C", 0.8333, 0.5, 0.2377], ["C", 0.0, 0.8333, 0.2377], ["C", 0.0, 0.3333, 0.2377], ["H", 0.1667, 0.6667, 0.2615], ["H", 0.3333, 0.0, 0.2615], ["H", 0.1667, 0.1667, 0.2615], ["H", 0.3333, 0.5, 0.2615], ["H", 0.5, 0.8333, 0.2615], ["H", 0.5, 0.3333, 0.2615], ["H", 0.6667, 0.6667, 0.2615], ["H", 0.8333, 0.0, 0.2615], ["H", 0.6667, 0.1667, 0.2615], ["H", 0.8333, 0.5, 0.2615], ["H", 0.0, 0.8333, 0.2615], ["H", 0.0, 0.3333, 0.2615], ["O", 0.3764, 0.0145, 0.9089], ["Zr", 0.2065, 0.0183, 0.885], ["O", 0.8778, 0.2032, 0.6436], ["O", 0.7347, 0.7463, 0.8911], ["Zr", 0.1376, 0.6713, 0.6753], ["O", 0.6713, 0.9387, 0.8219], ["O", 0.6526, 0.3296, 0.9648], ["O", 0.3272, 0.8438, 0.6916], ["O", 0.9931, 0.6906, 0.6974], ["O", 0.4121, 0.0682, 0.7925], ["O", 0.6513, 0.4607, 0.918], ["Zr", 0.8411, 0.7622, 0.7706], ["O", 0.6573, 0.019, 0.6989], ["O", 0.495, 0.7579, 0.9179], ["O", 0.1641, 0.3626, 0.6439], ["Zr", 0.8795, 0.7568, 0.8611], ["O", 0.8365, 0.6932, 0.6467], ["O", 0.8399, 0.9567, 0.7751], ["O", 0.4827, 0.4538, 0.6484], ["Zr", 0.8936, 0.0207, 0.8213], ["O", 0.4762, 0.6789, 0.6972], ["O", 0.3447, 0.6514, 0.8384], ["O", 0.616, 0.5807, 0.7773], ["Si", 0.8257, 0.013, 0.9507], ["O", 0.8666, 0.9345, 0.695], ["O", 0.3662, 0.4247, 0.7172], ["Si", 0.0013, 0.335, 0.667], ["Zr", 0.6228, 0.6339, 0.9263], ["O", 0.0423, 0.4913, 0.8313], ["O", 0.1573, 0.1624, 0.747], ["Zr", 0.524, 0.859, 0.6733], ["O", 0.4737, 0.3035, 0.8234], ["Zr", 0.6329, 0.5005, 0.8179], ["Zr", 0.49, 0.6952, 0.8689], ["O", 0.016, 0.8755, 0.7428], ["Si", 0.006, 0.7826, 0.9412], ["O", 0.1409, 0.8318, 0.9635], ["O", 0.8477, 0.795, 0.817], ["O", 0.586, 0.1444, 0.8392], ["Zr", 0.214, 0.5889, 0.8029], ["O", 0.323, 0.6777, 0.965], ["Zr", 0.4809, 0.5978, 0.7453], ["O", 0.8305, 0.1548, 0.9661], ["Zr", 0.7357, 0.2395, 0.7187], ["O", 0.5067, 0.8002, 0.7518], ["O", 0.9217, 0.4447, 0.8883], ["Zr", 0.8038, 0.4046, 0.931], ["O", 0.0332, 0.2075, 0.8017], ["O", 0.4936, 0.5274, 0.963], ["O", 0.0418, 0.2209, 0.6867], ["Si", 0.153, 0.0246, 0.7324], ["O", 0.0145, 0.4962, 0.644], ["O", 0.0106, 0.0188, 0.6449], ["O", 0.7654, 0.3756, 0.8026], ["Zr", 0.2961, 0.5451, 0.9327], ["Zr", 0.3386, 0.0376, 0.6777], ["Si", 0.0558, 0.6139, 0.8925], ["O", 0.5604, 0.9279, 0.8727], ["O", 0.0012, 0.9799, 0.8562], ["Zr", 0.4653, 0.2264, 0.9265], ["O", 0.4839, 0.0019, 0.6457], ["O", 0.9718, 0.0122, 0.9631], ["O", 0.5125, 0.0021, 0.9623], ["Zr", 0.5547, 0.9765, 0.9194], ["O", 0.0677, 0.7398, 0.8703], ["O", 0.3131, 0.2157, 0.8995], ["Zr", 0.0773, 0.2866, 0.762], ["O", 0.3281, 0.154, 0.6438], ["O", 0.0354, 0.8963, 0.9152], ["O", 0.3395, 0.6728, 0.6459], ["Zr", 0.828, 0.7197, 0.6915], ["O", 0.2867, 0.4915, 0.7718], ["O", 0.7701, 0.015, 0.9182], ["O", 0.6697, 0.3606, 0.6437], ["O", 0.3012, 0.0408, 0.846], ["Si", 0.0093, 0.0613, 0.6792], ["O", 0.1836, 0.3726, 0.9612], ["O", 0.1976, 0.6068, 0.9019], ["O", 0.693, 0.8526, 0.9644], ["Si", 0.6534, 0.0392, 0.8462], ["O", 0.176, 0.8406, 0.6453], ["Si", 0.8723, 0.4627, 0.7745], ["O", 0.1453, 0.0423, 0.6944], ["O", 0.6542, 0.2094, 0.9137], ["O", 0.5159, 0.2355, 0.6892], ["O", 0.3037, 0.0175, 0.7303], ["O", 0.7774, 0.4031, 0.7445], ["Zr", 0.3315, 0.4871, 0.6796], ["O", 0.2585, 0.7637, 0.7821], ["O", 0.4331, 0.5242, 0.9018], ["O", 0.3452, 0.1771, 0.9628], ["Zr", 0.7217, 0.9577, 0.7395], ["O", 0.6567, 0.841, 0.6444], ["O", 0.8269, 0.1629, 0.8497], ["Zr", 0.851, 0.3742, 0.844], ["O", 0.9137, 0.6282, 0.7799], ["O", 0.7137, 0.7419, 0.7321], ["Si", 0.4369, 0.1369, 0.8252], ["O", 0.1462, 0.4904, 0.6887], ["O", 0.8486, 0.6986, 0.9611], ["Si", 0.5798, 0.3863, 0.6693], ["O", 0.9756, 0.6378, 0.9221], ["O", 0.6127, 0.073, 0.751], ["O", 0.8826, 0.1869, 0.739], ["O", 0.585, 0.6182, 0.8432], ["O", 0.7901, 0.5365, 0.8486], ["O", 0.6619, 0.5167, 0.6921], ["Zr", 0.4017, 0.9405, 0.7608], ["O", 0.8753, 0.3388, 0.688], ["O", 0.9607, 0.4682, 0.9634], ["O", 0.0184, 0.4483, 0.7726]]}, "structure_after_r2scan": {"lattice_angstrom": [[9.228, 5.328, 0.0], [-9.228, 5.328, 0.0], [0.0, 0.0, 45.014]], "sites_fractional": [["Si", 0.0014, 0.4965, 0.6078], ["Si", 0.1682, 0.8324, 0.6089], ["Si", 0.0009, 0.0003, 0.6093], ["Si", 0.1657, 0.3345, 0.6077], ["Si", 0.3354, 0.665, 0.6092], ["Si", 0.3302, 0.1605, 0.6081], ["Si", 0.499, 0.489, 0.6097], ["Si", 0.6667, 0.832, 0.6087], ["Si", 0.499, 0.9994, 0.6092], ["Si", 0.6692, 0.334, 0.608], ["Si", 0.8347, 0.6684, 0.6104], ["Si", 0.8414, 0.1696, 0.6087], ["C", 0.1682, 0.6654, 0.5952], ["C", 0.3333, 0.9972, 0.5943], ["C", 0.1664, 0.1669, 0.5951], ["C", 0.3373, 0.4987, 0.5957], ["C", 0.5, 0.833, 0.5951], ["C", 0.4994, 0.3279, 0.5945], ["C", 0.6645, 0.6616, 0.5963], ["C", 0.8342, 0.9986, 0.5952], ["C", 0.6693, 0.1659, 0.5962], ["C", 0.8358, 0.5017, 0.5954], ["C", 0.0013, 0.8336, 0.5957], ["C", 0.002, 0.3339, 0.5929], ["Si", 0.1671, 0.6666, 0.5531], ["Si", 0.3332, 0.9992, 0.5527], ["Si", 0.1662, 0.1665, 0.553], ["Si", 0.3346, 0.5, 0.5531], ["Si", 0.4996, 0.8334, 0.5531], ["Si", 0.4996, 0.3325, 0.5527], ["Si", 0.6658, 0.6651, 0.5535], ["Si", 0.8336, 0.9998, 0.5531], ["Si", 0.667, 0.1662, 0.5534], ["Si", 0.834, 0.5008, 0.5532], ["Si", 0.0001, 0.8333, 0.5533], ["Si", 0.0002, 0.3333, 0.5521], ["C", 0.1667, 0.5, 0.539], ["C", 0.3333, 0.8333, 0.539], ["C", 0.1667, 1.0, 0.539], ["C", 0.3333, 0.3333, 0.539], ["C", 0.5, 0.6667, 0.539], ["C", 0.5, 0.1667, 0.539], ["C", 0.6667, 0.5, 0.539], ["C", 0.8333, 0.8333, 0.539], ["C", 0.6667, 1.0, 0.539], ["C", 0.8333, 0.3333, 0.539], ["C", 0.0, 0.6667, 0.539], ["C", 0.0, 0.1667, 0.539], ["Si", 0.1667, 0.5, 0.4969], ["Si", 0.3333, 0.8333, 0.4969], ["Si", 0.1667, 1.0, 0.4969], ["Si", 0.3333, 0.3333, 0.4969], ["Si", 0.5, 0.6667, 0.4969], ["Si", 0.5, 0.1667, 0.4969], ["Si", 0.6667, 0.5, 0.4969], ["Si", 0.8333, 0.8333, 0.4969], ["Si", 0.6667, 1.0, 0.4969], ["Si", 0.8333, 0.3333, 0.4969], ["Si", 0.0, 0.6667, 0.4969], ["Si", 0.0, 0.1667, 0.4969], ["C", 0.1667, 0.6667, 0.4829], ["C", 0.3333, 0.0, 0.4829], ["C", 0.1667, 0.1667, 0.4829], ["C", 0.3333, 0.5, 0.4829], ["C", 0.5, 0.8333, 0.4829], ["C", 0.5, 0.3333, 0.4829], ["C", 0.6667, 0.6667, 0.4829], ["C", 0.8333, 0.0, 0.4829], ["C", 0.6667, 0.1667, 0.4829], ["C", 0.8333, 0.5, 0.4829], ["C", 0.0, 0.8333, 0.4829], ["C", 0.0, 0.3333, 0.4829], ["Si", 0.1667, 0.6667, 0.441], ["Si", 0.3333, 0.0, 0.441], ["Si", 0.1667, 0.1667, 0.441], ["Si", 0.3333, 0.5, 0.441], ["Si", 0.5, 0.8333, 0.441], ["Si", 0.5, 0.3333, 0.441], ["Si", 0.6667, 0.6667, 0.441], ["Si", 0.8333, 0.0, 0.441], ["Si", 0.6667, 0.1667, 0.441], ["Si", 0.8333, 0.5, 0.441], ["Si", 0.0, 0.8333, 0.441], ["Si", 0.0, 0.3333, 0.441], ["C", 1.0, 0.5, 0.4271], ["C", 0.1667, 0.8333, 0.4271], ["C", 0.0, 0.0, 0.4271], ["C", 0.1667, 0.3333, 0.4271], ["C", 0.3333, 0.6667, 0.4271], ["C", 0.3333, 0.1667, 0.4271], ["C", 0.5, 0.5, 0.4271], ["C", 0.6667, 0.8333, 0.4271], ["C", 0.5, 1.0, 0.4271], ["C", 0.6667, 0.3333, 0.4271], ["C", 0.8333, 0.6667, 0.4271], ["C", 0.8333, 0.1667, 0.4271], ["Si", 1.0, 0.5, 0.3851], ["Si", 0.1667, 0.8333, 0.3851], ["Si", 0.0, 0.0, 0.3851], ["Si", 0.1667, 0.3333, 0.3851], ["Si", 0.3333, 0.6667, 0.3851], ["Si", 0.3333, 0.1667, 0.3851], ["Si", 0.5, 0.5, 0.3851], ["Si", 0.6667, 0.8333, 0.3851], ["Si", 0.5, 1.0, 0.3851], ["Si", 0.6667, 0.3333, 0.3851], ["Si", 0.8333, 0.6667, 0.3851], ["Si", 0.8333, 0.1667, 0.3851], ["C", 0.1667, 0.6667, 0.371], ["C", 0.3333, 0.0, 0.371], ["C", 0.1667, 0.1667, 0.371], ["C", 0.3333, 0.5, 0.371], ["C", 0.5, 0.8333, 0.371], ["C", 0.5, 0.3333, 0.371], ["C", 0.6667, 0.6667, 0.371], ["C", 0.8333, 0.0, 0.371], ["C", 0.6667, 0.1667, 0.371], ["C", 0.8333, 0.5, 0.371], ["C", 0.0, 0.8333, 0.371], ["C", 0.0, 0.3333, 0.371], ["H", 0.1667, 0.6667, 0.3473], ["H", 0.3333, 0.0, 0.3473], ["H", 0.1667, 0.1667, 0.3473], ["H", 0.3333, 0.5, 0.3473], ["H", 0.5, 0.8333, 0.3473], ["H", 0.5, 0.3333, 0.3473], ["H", 0.6667, 0.6667, 0.3473], ["H", 0.8333, 0.0, 0.3473], ["H", 0.6667, 0.1667, 0.3473], ["H", 0.8333, 0.5, 0.3473], ["H", 0.0, 0.8333, 0.3473], ["H", 0.0, 0.3333, 0.3473], ["Si", 0.9928, 0.4922, 0.9995], ["Si", 0.1613, 0.8302, 0.9997], ["Si", 0.9973, 0.003, 0.0006], ["Si", 0.169, 0.3387, 0.9985], ["Si", 0.3322, 0.6686, 0.0], ["Si", 0.3325, 0.1665, 0.9993], ["Si", 0.4979, 0.5027, 0.9988], ["Si", 0.6654, 0.8382, 0.0016], ["Si", 0.4987, 0.0008, 0.9992], ["Si", 0.6628, 0.3314, 0.001], ["Si", 0.8336, 0.6704, 0.9991], ["Si", 0.8343, 0.1689, 0.0019], ["C", 0.162, 0.6638, 0.013], ["C", 0.3301, 0.9977, 0.0131], ["C", 0.1662, 0.1689, 0.0126], ["C", 0.3339, 0.5026, 0.0139], ["C", 0.4981, 0.8349, 0.0141], ["C", 0.4978, 0.3355, 0.0135], ["C", 0.6666, 0.669, 0.0126], ["C", 0.8326, 0.0017, 0.0156], ["C", 0.6657, 0.1666, 0.0144], ["C", 0.8305, 0.5021, 0.0133], ["C", 0.9981, 0.8356, 0.0136], ["C", 0.0014, 0.3332, 0.0145], ["Si", 0.1656, 0.6657, 0.0554], ["Si", 0.3326, 0.9992, 0.0554], ["Si", 0.1666, 0.1673, 0.0553], ["Si", 0.3334, 0.5001, 0.0556], ["Si", 0.4995, 0.8337, 0.0559], ["Si", 0.4993, 0.3339, 0.0556], ["Si", 0.6666, 0.6666, 0.0555], ["Si", 0.8334, 0.0004, 0.0567], ["Si", 0.6663, 0.1662, 0.0561], ["Si", 0.8329, 0.5007, 0.0556], ["Si", 0.9996, 0.8336, 0.0558], ["Si", 0.0008, 0.3334, 0.056], ["C", 0.1667, 0.5, 0.0698], ["C", 0.3333, 0.8333, 0.0698], ["C", 0.1667, 1.0, 0.0698], ["C", 0.3333, 0.3333, 0.0698], ["C", 0.5, 0.6667, 0.0698], ["C", 0.5, 0.1667, 0.0698], ["C", 0.6667, 0.5, 0.0698], ["C", 0.8333, 0.8333, 0.0698], ["C", 0.6667, 1.0, 0.0698], ["C", 0.8333, 0.3333, 0.0698], ["C", 0.0, 0.6667, 0.0698], ["C", 0.0, 0.1667, 0.0698], ["Si", 0.1667, 0.5, 0.1119], ["Si", 0.3333, 0.8333, 0.1119], ["Si", 0.1667, 1.0, 0.1119], ["Si", 0.3333, 0.3333, 0.1119], ["Si", 0.5, 0.6667, 0.1119], ["Si", 0.5, 0.1667, 0.1119], ["Si", 0.6667, 0.5, 0.1119], ["Si", 0.8333, 0.8333, 0.1119], ["Si", 0.6667, 1.0, 0.1119], ["Si", 0.8333, 0.3333, 0.1119], ["Si", 0.0, 0.6667, 0.1119], ["Si", 0.0, 0.1667, 0.1119], ["C", 0.1667, 0.6667, 0.1259], ["C", 0.3333, 0.0, 0.1259], ["C", 0.1667, 0.1667, 0.1259], ["C", 0.3333, 0.5, 0.1259], ["C", 0.5, 0.8333, 0.1259], ["C", 0.5, 0.3333, 0.1259], ["C", 0.6667, 0.6667, 0.1259], ["C", 0.8333, 0.0, 0.1259], ["C", 0.6667, 0.1667, 0.1259], ["C", 0.8333, 0.5, 0.1259], ["C", 0.0, 0.8333, 0.1259], ["C", 0.0, 0.3333, 0.1259], ["Si", 0.1667, 0.6667, 0.1678], ["Si", 0.3333, 0.0, 0.1678], ["Si", 0.1667, 0.1667, 0.1678], ["Si", 0.3333, 0.5, 0.1678], ["Si", 0.5, 0.8333, 0.1678], ["Si", 0.5, 0.3333, 0.1678], ["Si", 0.6667, 0.6667, 0.1678], ["Si", 0.8333, 0.0, 0.1678], ["Si", 0.6667, 0.1667, 0.1678], ["Si", 0.8333, 0.5, 0.1678], ["Si", 0.0, 0.8333, 0.1678], ["Si", 0.0, 0.3333, 0.1678], ["C", 1.0, 0.5, 0.1817], ["C", 0.1667, 0.8333, 0.1817], ["C", 0.0, 0.0, 0.1817], ["C", 0.1667, 0.3333, 0.1817], ["C", 0.3333, 0.6667, 0.1817], ["C", 0.3333, 0.1667, 0.1817], ["C", 0.5, 0.5, 0.1817], ["C", 0.6667, 0.8333, 0.1817], ["C", 0.5, 1.0, 0.1817], ["C", 0.6667, 0.3333, 0.1817], ["C", 0.8333, 0.6667, 0.1817], ["C", 0.8333, 0.1667, 0.1817], ["Si", 1.0, 0.5, 0.2237], ["Si", 0.1667, 0.8333, 0.2237], ["Si", 0.0, 0.0, 0.2237], ["Si", 0.1667, 0.3333, 0.2237], ["Si", 0.3333, 0.6667, 0.2237], ["Si", 0.3333, 0.1667, 0.2237], ["Si", 0.5, 0.5, 0.2237], ["Si", 0.6667, 0.8333, 0.2237], ["Si", 0.5, 1.0, 0.2237], ["Si", 0.6667, 0.3333, 0.2237], ["Si", 0.8333, 0.6667, 0.2237], ["Si", 0.8333, 0.1667, 0.2237], ["C", 0.1667, 0.6667, 0.2377], ["C", 0.3333, 0.0, 0.2377], ["C", 0.1667, 0.1667, 0.2377], ["C", 0.3333, 0.5, 0.2377], ["C", 0.5, 0.8333, 0.2377], ["C", 0.5, 0.3333, 0.2377], ["C", 0.6667, 0.6667, 0.2377], ["C", 0.8333, 0.0, 0.2377], ["C", 0.6667, 0.1667, 0.2377], ["C", 0.8333, 0.5, 0.2377], ["C", 0.0, 0.8333, 0.2377], ["C", 0.0, 0.3333, 0.2377], ["H", 0.1667, 0.6667, 0.2615], ["H", 0.3333, 0.0, 0.2615], ["H", 0.1667, 0.1667, 0.2615], ["H", 0.3333, 0.5, 0.2615], ["H", 0.5, 0.8333, 0.2615], ["H", 0.5, 0.3333, 0.2615], ["H", 0.6667, 0.6667, 0.2615], ["H", 0.8333, 0.0, 0.2615], ["H", 0.6667, 0.1667, 0.2615], ["H", 0.8333, 0.5, 0.2615], ["H", 0.0, 0.8333, 0.2615], ["H", 0.0, 0.3333, 0.2615], ["O", 0.3702, 0.9569, 0.9117], ["Zr", 0.2205, 0.9754, 0.8856], ["O", 0.8783, 0.1926, 0.6438], ["O", 0.7302, 0.6998, 0.8884], ["Zr", 0.1379, 0.6578, 0.6751], ["O", 0.6739, 0.8714, 0.8337], ["O", 0.6547, 0.3156, 0.965], ["O", 0.3287, 0.8268, 0.6917], ["O", 0.9915, 0.6751, 0.6975], ["O", 0.4057, 0.0251, 0.7908], ["O", 0.6471, 0.4009, 0.9156], ["Zr", 0.8455, 0.7275, 0.7718], ["O", 0.6555, 0.995, 0.7007], ["O", 0.5035, 0.7193, 0.9161], ["O", 0.1617, 0.3529, 0.6439], ["Zr", 0.8923, 0.7221, 0.8619], ["O", 0.8337, 0.6789, 0.6465], ["O", 0.8272, 0.9146, 0.7783], ["O", 0.4829, 0.4453, 0.6483], ["Zr", 0.9006, 0.9823, 0.8235], ["O", 0.484, 0.6622, 0.6962], ["O", 0.3561, 0.6429, 0.8393], ["O", 0.6234, 0.5458, 0.7774], ["Si", 0.8333, 0.0092, 0.9507], ["O", 0.8676, 0.9184, 0.6969], ["O", 0.3593, 0.4047, 0.7172], ["Si", 0.0041, 0.3209, 0.6669], ["Zr", 0.6137, 0.5642, 0.9216], ["O", 0.0542, 0.4587, 0.8326], ["O", 0.1714, 0.1401, 0.7484], ["Zr", 0.5234, 0.8431, 0.6733], ["O", 0.4804, 0.2575, 0.8233], ["Zr", 0.6325, 0.4584, 0.8183], ["Zr", 0.5119, 0.6809, 0.8666], ["O", 0.0218, 0.8554, 0.7454], ["Si", 0.9986, 0.7539, 0.9405], ["O", 0.1334, 0.8125, 0.9633], ["O", 0.8514, 0.755, 0.8183], ["O", 0.5906, 0.0932, 0.8353], ["Zr", 0.2265, 0.5645, 0.8039], ["O", 0.339, 0.6749, 0.964], ["Zr", 0.4892, 0.5674, 0.7457], ["O", 0.8389, 0.1566, 0.9649], ["Zr", 0.7533, 0.2097, 0.7211], ["O", 0.5106, 0.7648, 0.7523], ["O", 0.9244, 0.4076, 0.8896], ["Zr", 0.8064, 0.3556, 0.9323], ["O", 0.0369, 0.1688, 0.8027], ["O", 0.4995, 0.5168, 0.962], ["O", 0.0457, 0.206, 0.6867], ["Si", 0.158, 0.9999, 0.7329], ["O", 0.0116, 0.4865, 0.6443], ["O", 0.0059, 0.0031, 0.6456], ["O", 0.7778, 0.3442, 0.8036], ["Zr", 0.309, 0.5249, 0.9338], ["Zr", 0.3376, 0.0231, 0.6766], ["Si", 0.0539, 0.5777, 0.8948], ["O", 0.5603, 0.9087, 0.8773], ["O", 0.013, 0.945, 0.8557], ["Zr", 0.4666, 0.1689, 0.9304], ["O", 0.4851, 0.9924, 0.6461], ["O", 0.9716, 0.001, 0.9638], ["O", 0.5014, 0.0042, 0.963], ["Zr", 0.5548, 0.9273, 0.9239], ["O", 0.0751, 0.7023, 0.8713], ["O", 0.328, 0.1691, 0.9006], ["Zr", 0.0915, 0.2602, 0.7643], ["O", 0.322, 0.1436, 0.644], ["O", 0.0303, 0.8624, 0.9133], ["O", 0.3383, 0.6629, 0.6461], ["Zr", 0.8255, 0.701, 0.6906], ["O", 0.2978, 0.4613, 0.7745], ["O", 0.7814, 0.9956, 0.9176], ["O", 0.6686, 0.3483, 0.6441], ["O", 0.3113, 0.9939, 0.8463], ["Si", 0.0097, 0.0443, 0.6801], ["O", 0.1842, 0.3616, 0.9624], ["O", 0.194, 0.5738, 0.9056], ["O", 0.6822, 0.8685, 0.9651], ["Si", 0.6588, 0.0013, 0.8497], ["O", 0.1758, 0.8312, 0.6457], ["Si", 0.8823, 0.4334, 0.7754], ["O", 0.1424, 0.0205, 0.6952], ["O", 0.6559, 0.1604, 0.9168], ["O", 0.5005, 0.222, 0.6885], ["O", 0.3071, 0.9926, 0.7296], ["O", 0.7827, 0.3722, 0.7462], ["Zr", 0.3314, 0.4733, 0.6794], ["O", 0.265, 0.7309, 0.7805], ["O", 0.4273, 0.4814, 0.9008], ["O", 0.3418, 0.1662, 0.9636], ["Zr", 0.7284, 0.9245, 0.7404], ["O", 0.6596, 0.8335, 0.6445], ["O", 0.8316, 0.127, 0.8496], ["Zr", 0.862, 0.3426, 0.8443], ["O", 0.9254, 0.5993, 0.7809], ["O", 0.72, 0.7143, 0.7331], ["Si", 0.4406, 0.0902, 0.8239], ["O", 0.1477, 0.4785, 0.6889], ["O", 0.8448, 0.6857, 0.9608], ["Si", 0.5752, 0.3721, 0.6691], ["O", 0.9631, 0.6043, 0.9222], ["O", 0.622, 0.0383, 0.7538], ["O", 0.8936, 0.1543, 0.7404], ["O", 0.5597, 0.5567, 0.8417], ["O", 0.7938, 0.5012, 0.8494], ["O", 0.658, 0.4993, 0.6927], ["Zr", 0.4054, 0.906, 0.7584], ["O", 0.88, 0.3203, 0.6893], ["O", 0.9607, 0.4551, 0.9645], ["O", 0.0279, 0.4185, 0.7736]]}, "definitions": "The barrier for holes is the channel's valence edge less the insulator's, and that for electrons is the insulator's conduction edge less the channel's. By our own rule, the glass's valence edge passes over one filled level for every 20 anions, which in oxides usually puts it 0.2 to 0.7 eV under the highest, and with nitrogen can put it further. Its conduction edge passes over up to as many empty levels that are spread over fewer than ten atoms.", "run_times": ["r²SCAN and HSE06 on the channel's crystal (8 atoms): 8 s on 16 vCPUs (Intel Xeon).", "melt, quench and vibrations of the glass with PET-MAD, 6 runs (102 atoms): 1,764 to 1,959 s each on 4 vCPUs (AMD EPYC).", "r²SCAN relaxation of the glass in the DFT code, 6 runs (102 atoms): 129 to 312 s each on 16 vCPUs (AMD EPYC, Intel Xeon).", "levels of the glass in the DFT code, once with HSE06 and twice with dielectric-dependent PBE0, 6 runs (102 atoms): 191 to 314 s each on 16 vCPUs (AMD EPYC, Intel Xeon).", "melt and quench of the insulator on the channel with PET-MAD, 10 runs (279 atoms): 809 to 1,711 s each on 16 vCPUs (AMD EPYC, Intel Xeon).", "r²SCAN relaxation of the stack in the DFT code, 10 runs (375 atoms): 168 to 806 s each on 16 vCPUs (AMD EPYC, Intel Xeon)."]}